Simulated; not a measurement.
{"property": "formation energy and charge levels of a defect in a 2D semiconductor or insulator", "host": "monolayer PtS₂ (1T)", "formula": "PtS2", "defect": "Ag on a site of Pt beside a vacancy on a site of S", "symbol": "Ag_Pt–v_S", "series": ["Atoms on a site of Pt, beside a vacancy on a site of S, in monolayer PtS₂, with what is put in changing", "Monolayers with Ag on the site of a cation beside a vacancy on the site of an anion, with the host changing"], "method": "Plane-wave PAW DFT in our DFT code, on a free-standing monolayer that repeats only in its plane, with no symmetry and no vibrations. r²SCAN+rVV10 made 79 rough relaxations in a cell of 36 sites at one k-point, from different sites, remade bonds, random moves and net spins, and from the lowest neutral shapes among 120 relaxations in a learned potential. The search had no starts from the learned potential PET-MAD. In 3,051 other cases its starts gave a neutral form over 0.1 eV (4% of a typical gap) below the other first starts' in 1.0%, and such a form of another defect in 2.4%. That test covered only neutral states. r²SCAN+rVV10 relaxed the lowest few at each charge in the main cell of 75 sites at Γ, and HSE06, which has no dispersion here, relaxed the lowest few of those, and each charge's shape at the next. r²SCAN+rVV10 also tried HSE06's lowest. rev-vdW-DF2 relaxed only r²SCAN+rVV10's lowest, or failing that HSE06's. Each of these three functionals has its own lattice, which is held. Forces were brought under 0.025 eV/Å. The charges from −2 to +2 were tried. The screened hybrid is a single point on HSE06's structure. It is r²SCAN with a share of exact exchange that follows the sheet's calculated screening, from 7% at short range to 100% at long range. Spin–orbit coupling is only in the values that name it, which are single points with any moment along the normal. Each listed charge's lowest state in the main cell was tested by our DFT code's search for lower electronic states. A charged cell is corrected to a lone defect by our own form of the dielectric-slab correction (after Komsa and others, Phys. Rev. X 4, 031044), with r²SCAN+rVV10's static polarisabilities and the far atoms' potentials.", "lab_check_and_known_error": "This kind missed its lab check for levels, sites and ionisation energies, and passed it for the type of doping. The levels were measured by tunnelling in Mo and W dichalcogenides on substrates, while these sheets are free, and are themselves uncertain by 0.1 to 0.35 eV. With spin–orbit shifts added, HSE06's one-electron levels missed 21 measured depths by 0.30 eV on average (14% of the gap, against a mark of 10%), mostly by being shallower, and ordered 87% of clearly different pairs rightly. Its charge transition levels missed 12 by 0.29 eV (15%), the screened hybrid's by 0.27 (14%), and both ordered only 55% rightly. HSE06 had the measured type of doping in 24 of 26 cases, and the site, shape or spin in 10 of 14, some of them measured on thicker crystals, and two hosts' ionisation energies missed by 3% on average. Before doubtful measurements were set aside those were 25 of 29, 10 of 15 and, for three hosts, 6%. No formation energy was checked against a measurement. In r²SCAN+rVV10, and mostly in Mo and W dichalcogenides, a cell about twice as large moved formation energies and levels by 0.02 eV on average (under 1% of the mean energy or gap), though a shallow carrier's can move by 0.2. In that functional VASP repeated 49 formation energies to 0.02 eV on average (0.7% of their mean size), and 99 levels to under 0.01 eV (0.3% of the gap). In 59 cases from across this kind, a search with three times the starts found an HSE06 state that was over 0.1 eV lower (4% of a typical gap) at 10 of 195 charges, by up to 0.85 eV, though at none in a Mo or W dichalcogenide.", "definitions": "A defect counts as named while its guests stay near their sites and no other atom leaves its own by most of a bond. Other defects of the same atoms, such as swaps, weren't searched in full. Charge transition levels are thermodynamic, between the lowest shapes and spins found at each charge, and include the weakly screened energy of charging a sheet in vacuum. Of the band gaps, only the screened hybrid's and G₀W₀'s have that energy too, so a level just beyond another method's edge (a negative depth) can be inside a free sheet's gap. The screened hybrid's depths can be a few tenths of an eV too large, as its gap is mostly wider than G₀W₀'s and lacks spin–orbit coupling. A substrate or a dielectric would narrow the gap, and make donors and acceptors shallower. A carrier spreads over the cell if its mean weight on the outer half of the atoms is over 60% of that on all. A charge that is only such a carrier isn't counted, and a method that doesn't hold a charge has no value for its levels. A defect that is positive at mid-gap acts as a donor, and one that is negative as an acceptor, while a neutral one may still be a deep trap. There two charges are given where a level lies within 0.1 eV, and a neutral defect's spread carrier counts as given up. The screening length is 2π times the in-plane polarisability. One-electron levels are Kohn–Sham eigenvalues above that method's valence band, aligned by the far atoms with no charge correction. They're among the ten bands on either side of the last filled one, less those that spread over the cell. Without spin or spin–orbit coupling each holds two electrons. HSE06's solid reservoirs have r²SCAN+rVV10's cells, which are scaled to its own minimum unless they hold layers, chains or molecules. In a limit that is rich in one of the host's elements, the monolayer sets the other's, and no further compound is considered. A method in which the monolayer is unstable against its elements has no such limits. Heights count from the bent sheet, and nearest atoms are in Å from the defect's middle, with z along the normal. Moments are Hirshfeld's. A small v is a vacancy.", "notes": ["HSE06 suits metals poorly, so its formation energies that rest on metallic Pt are less sure, though the levels don't rest on that. In HSE06, r²SCAN+rVV10 and rev-vdW-DF2 that metal has a cohesion of about 4.9, 6.1 and 5.9 eV an atom.", "Ag_Pt–v_S(+2) fits the model of its charge poorly, so its correction is less sure.", "Ag_Pt–v_S(-1) has opposed moments in HSE06, which favours them, so it may be a broken-symmetry stand-in for the true spin state. Its largest moment is 0.4 μB there, and 0.3 in r²SCAN+rVV10.", "Ag_Pt–v_S(-2) has opposed moments in HSE06, which favours them, so it may be a broken-symmetry stand-in for the true spin state. Its largest moment is 0.4 μB there, and 0.3 in r²SCAN+rVV10."], "host_values": {"lattice_constants_Å": {"HSE06": [3.525], "r²SCAN+rVV10": [3.524], "rev-vdW-DF2": [3.551]}, "bonds_in_HSE06_Å": {"Pt–S": [2.38]}, "band_gap_eV": {"HSE06": 2.69, "screened hybrid": 3.16, "r²SCAN+rVV10": 2.06, "rev-vdW-DF2": 1.76, "r²SCAN+rVV10 with spin–orbit coupling": 2.02, "G₀W₀ from r²SCAN, on HSE06's structure": 3.03}, "valence_band_from_the_vacuum_eV": {"HSE06": -7.02, "screened hybrid": -7.26, "r²SCAN+rVV10": -6.68, "rev-vdW-DF2": -6.56, "r²SCAN+rVV10 with spin–orbit coupling": -6.6}, "static_screening_length_in_r²SCAN+rVV10_Å": 37.1, "carriers_trapped_by_the_perfect_sheet": {"about": "In the same cells and methods, the sheet with no defect was searched for a pair of holes or of electrons that traps itself, from joined atoms and broken bonds, and in HSE06 for a single carrier, from a few distortions. A positive depth means that they are lower trapped than in the band, and a negative one that the state is metastable. No barrier to trapping was calculated, and none of this was checked against a measurement.", "states": [{"carriers": "an electron", "structure_in_HSE06": "No bond is made or broken. The largest moment is 0.37 μB, on Pt.", "transition": "(0/-1)", "below_the_conduction_band_eV": {"HSE06": -0.29, "screened hybrid": 0.0}}, {"carriers": "a hole", "structure_in_HSE06": "No bond is made or broken. The largest moment is 0.27 μB, on S.", "transition": "(+1/0)", "above_the_valence_band_eV": {"HSE06": -0.38}}]}, "formation_energy_eV_per_formula_unit": {"HSE06": -1.43, "r²SCAN+rVV10": -1.1, "rev-vdW-DF2": -0.99}}, "formation_energy_when_neutral_eV": {"from fcc Ag, fcc Pt and α-S": {"HSE06": 4.36, "r²SCAN+rVV10": 3.87, "rev-vdW-DF2": 3.54}, "on the two limits": "They are lower bounds, since a guest's own compounds with the host's elements may form first, which can raise them by several eV.", "Pt-rich, with Ag from fcc Ag": {"HSE06": 3.64, "r²SCAN+rVV10": 3.32, "rev-vdW-DF2": 3.04}, "S-rich, with Ag from fcc Ag": {"HSE06": 2.92, "r²SCAN+rVV10": 2.77, "rev-vdW-DF2": 2.55}}, "energy_to_part_it_into_its_two_neutral_defects_eV": {"HSE06": 1.18, "r²SCAN+rVV10": 0.95, "rev-vdW-DF2": 0.87}, "charge_with_the_Fermi_level_at_mid_gap": {"HSE06": "0", "screened hybrid": "0", "r²SCAN+rVV10": "0", "rev-vdW-DF2": "0"}, "charges_stable_within_the_gap": {"HSE06": [1, 0, -1], "screened hybrid": [1, 0, -1]}, "charge_transition_levels": [{"transition": "(+2/+1)", "from_the_vacuum_eV": {"HSE06": -7.44, "screened hybrid": -7.46, "r²SCAN+rVV10": -7.48, "rev-vdW-DF2": -7.47, "r²SCAN+rVV10 with spin–orbit coupling": -7.46}, "above_the_valence_band_eV": {"HSE06": -0.42, "screened hybrid": -0.2, "r²SCAN+rVV10": -0.8, "rev-vdW-DF2": -0.91, "r²SCAN+rVV10 with spin–orbit coupling": -0.87}, "below_the_conduction_band_eV": {"HSE06": 3.11, "screened hybrid": 3.36, "r²SCAN+rVV10": 2.86, "rev-vdW-DF2": 2.67, "r²SCAN+rVV10 with spin–orbit coupling": 2.88}, "notes_on_the_results": {"caution": ["In HSE06 the perfect sheet's own level for trapped holes is deeper than this one or within 0.2 eV of it, so in this step the defect holds them little better, if at all."]}}, {"transition": "(+1/0)", "from_the_vacuum_eV": {"HSE06": -6.34, "screened hybrid": -6.35, "r²SCAN+rVV10": -6.28, "rev-vdW-DF2": -6.26, "r²SCAN+rVV10 with spin–orbit coupling": -6.28}, "above_the_valence_band_eV": {"HSE06": 0.67, "screened hybrid": 0.92, "r²SCAN+rVV10": 0.4, "rev-vdW-DF2": 0.3, "r²SCAN+rVV10 with spin–orbit coupling": 0.32}, "below_the_conduction_band_eV": {"HSE06": 2.01, "screened hybrid": 2.24, "r²SCAN+rVV10": 1.67, "rev-vdW-DF2": 1.46, "r²SCAN+rVV10 with spin–orbit coupling": 1.7}}, {"transition": "(0/-1)", "from_the_vacuum_eV": {"HSE06": -5.4, "screened hybrid": -5.38, "r²SCAN+rVV10": -5.26, "rev-vdW-DF2": -5.25, "r²SCAN+rVV10 with spin–orbit coupling": -5.24}, "above_the_valence_band_eV": {"HSE06": 1.62, "screened hybrid": 1.88, "r²SCAN+rVV10": 1.42, "rev-vdW-DF2": 1.31, "r²SCAN+rVV10 with spin–orbit coupling": 1.36}, "below_the_conduction_band_eV": {"HSE06": 1.07, "screened hybrid": 1.28, "r²SCAN+rVV10": 0.64, "rev-vdW-DF2": 0.45, "r²SCAN+rVV10 with spin–orbit coupling": 0.66}}, {"transition": "(-1/-2)", "from_the_vacuum_eV": {"HSE06": -4.12, "screened hybrid": -4.09, "r²SCAN+rVV10": -4.03, "rev-vdW-DF2": -4.04, "r²SCAN+rVV10 with spin–orbit coupling": -4.03}, "above_the_valence_band_eV": {"HSE06": 2.9, "screened hybrid": 3.17, "r²SCAN+rVV10": 2.65, "rev-vdW-DF2": 2.53, "r²SCAN+rVV10 with spin–orbit coupling": 2.57}, "below_the_conduction_band_eV": {"HSE06": -0.21, "screened hybrid": -0.01, "r²SCAN+rVV10": -0.59, "rev-vdW-DF2": -0.77, "r²SCAN+rVV10 with spin–orbit coupling": -0.56}, "notes_on_the_results": {"caution": ["In HSE06 and the screened hybrid the perfect sheet's own level for trapped electrons is deeper than this one or within 0.2 eV of it, so in this step the defect holds them little better, if at all."]}}], "agreement_of_the_methods": "HSE06, r²SCAN+rVV10 and rev-vdW-DF2 agree on the sign of the formation energy from the elements, and span 0.82 eV, or 19% of the largest. HSE06, screened hybrid, r²SCAN+rVV10 and rev-vdW-DF2 agree on its charge at mid-gap. From the vacuum, the 4 functionals' (+2/+1) levels span 0.04 eV, or 1% of HSE06's gap. From the vacuum, the 4 functionals' (+1/0) levels span 0.09 eV, or 3% of HSE06's gap. From the vacuum, the 4 functionals' (0/-1) levels span 0.15 eV, or 6% of HSE06's gap. From the vacuum, the 4 functionals' (-1/-2) levels span 0.09 eV, or 3% of HSE06's gap.", "states": [{"charge": 2, "method": "HSE06", "net_spin_μB": 1, "structure": "One Ag lies 0.11 Å along the normal and 0.07 Å sideways from a site of Pt, with 5 S at 2.38 (×4) and 2.84 Å. A site of S is empty, and around it Pt–Pt is 3.58 Å, against 3.53 Å in the perfect sheet. The two sites are 2.37 Å apart.", "largest_moments_μB": ["S 0.64", "Ag 0.06", "Pt 0.05", "Pt 0.05"], "Bader_charges_e": ["Ag +0.53"], "one_electron_levels_in_the_gap_eV": {"HSE06": ["1.16: up, empty, 58% on S, 39% on Pt", "1.50: up, empty, 68% on S, 18% on Ag, 14% on Pt", "1.99: up, empty, 57% on S, 40% on Pt", "0.92: down, empty, 71% on S, 24% on Pt", "1.33: down, empty, 68% on S, 28% on Pt", "1.53: down, empty, 68% on S, 18% on Ag, 15% on Pt", "1.99: down, empty, 58% on S, 39% on Pt"], "r²SCAN+rVV10 with spin–orbit coupling": ["0.31: empty", "0.56: empty", "0.67: empty", "0.90 (×2): empty", "1.27 (×2): empty"]}, "charge_correction_eV": 3.13, "nearest_atoms": ["Ag 0.00 -0.98 0.09", "S 1.76 -0.01 -1.19", "S -1.76 -0.01 -1.18", "S 1.77 -2.11 1.23", "S -1.77 -2.11 1.23", "Pt 1.79 2.02 -0.02", "Pt -1.79 2.02 -0.02", "S 0.00 -3.38 -1.42", "S 0.00 3.01 -1.20", "S 1.76 4.00 1.24", "S -1.76 4.01 1.24", "S 3.50 0.98 1.23", "S -3.50 0.99 1.23", "Pt -1.75 -4.12 -0.06", "Pt 1.75 -4.12 -0.06", "Pt 3.53 -1.06 0.01", "Pt -3.53 -1.06 0.01"]}, {"charge": 1, "method": "HSE06", "net_spin_μB": 0, "structure": "One Ag lies 0.05 Å sideways from a site of Pt, with 5 S at 2.40 (×4) and 2.71 Å. A site of S is empty, and around it Pt–Pt is 3.56 Å, against 3.53 Å in the perfect sheet. The two sites are 2.37 Å apart.", "Bader_charges_e": ["Ag +0.54"], "one_electron_levels_in_the_gap_eV": {"HSE06": ["0.44: filled, 77% on S, 16% on Pt, 7% on Ag", "1.27: empty, 59% on S, 36% on Pt", "1.61: empty, 67% on S, 18% on Ag, 16% on Pt", "2.04: empty, 57% on S, 39% on Pt"], "r²SCAN+rVV10 with spin–orbit coupling": ["0.21 (×2): filled", "0.73 (×2): empty", "0.97 (×2): empty", "1.35 (×2): empty"]}, "charge_correction_eV": 0.78, "nearest_atoms": ["Ag 0.00 -0.99 -0.03", "S 1.76 -2.08 1.19", "S -1.76 -2.08 1.19", "S 1.78 0.02 -1.25", "S -1.78 0.02 -1.25", "Pt -1.78 2.02 -0.06", "Pt 1.78 2.02 -0.06", "S 0.00 -3.32 -1.41", "S 0.00 3.02 -1.25", "S -1.74 4.01 1.22", "S 1.74 4.01 1.22", "S 3.49 0.99 1.21", "S -3.49 0.99 1.21", "Pt 1.76 -4.10 -0.04", "Pt -1.76 -4.10 -0.04", "Pt 3.53 -1.04 -0.02", "Pt -3.53 -1.04 -0.03"], "next_states_found": [{"higher_by_eV": {"HSE06": 0.21}, "net_spin_μB": 2, "structure": "One Ag lies 0.11 Å along the normal and 0.08 Å sideways from a site of Pt, with 5 S at 2.38 (×2), 2.39 (×2) and 2.87 Å. A site of S is empty, and around it Pt–Pt is 3.48 Å, against 3.53 Å in the perfect sheet. The two sites are 2.38 Å apart."}]}, {"charge": 0, "method": "HSE06", "net_spin_μB": 1, "structure": "One Ag lies 0.05 Å sideways from a site of Pt, with 5 S at 2.38 (×2), 2.39 (×2) and 2.81 Å. A site of S is empty, and around it Pt–Pt is 3.48 Å, against 3.53 Å in the perfect sheet. The two sites are 2.37 Å apart.", "largest_moments_μB": ["Pt 0.24", "S 0.22", "Pt 0.13", "S 0.11"], "Bader_charges_e": ["Ag +0.56"], "one_electron_levels_in_the_gap_eV": {"HSE06": ["0.01: up, filled, 81% on S, 18% on Pt", "0.46: up, filled, 75% on S, 20% on Pt", "0.86: up, filled, 65% on S, 30% on Pt, 5% on Ag", "1.71: up, empty, 56% on S, 37% on Pt, 7% on Ag", "1.93: up, empty, 66% on S, 20% on Pt, 14% on Ag", "0.02 (×2): down, filled, 80% on S, 19% on Pt", "0.66: down, filled, 79% on S, 15% on Pt, 6% on Ag", "1.62: down, empty, 57% on S, 40% on Pt", "1.87: down, empty, 68% on S, 19% on Ag, 13% on Pt", "2.41: down, empty, 55% on S, 44% on Pt"], "r²SCAN+rVV10 with spin–orbit coupling": ["0.03: filled", "0.31: filled", "0.52: filled", "0.69: filled", "1.03: empty", "1.15: empty", "1.21: empty", "1.36: empty", "1.66: empty"]}, "nearest_atoms": ["Ag 0.00 -0.99 -0.05", "S 1.75 -2.08 1.16", "S -1.75 -2.08 1.16", "S 1.76 0.03 -1.26", "S -1.77 0.04 -1.27", "Pt 1.74 2.03 -0.06", "Pt -1.74 2.04 -0.06", "S 0.00 -3.42 -1.47", "S 0.00 3.04 -1.26", "S -3.47 0.99 1.21", "S 3.47 1.00 1.20", "S -1.73 4.03 1.21", "S 1.74 4.03 1.20", "Pt -3.51 -1.04 -0.04", "Pt 3.52 -1.04 -0.04", "Pt 1.76 -4.11 -0.05", "Pt -1.75 -4.12 -0.05"]}, {"charge": -1, "method": "HSE06", "net_spin_μB": 0, "structure": "One Ag lies on a site of Pt, with 5 S at 2.37 (×2), 2.39 (×2) and 2.85 Å. A site of S is empty, and around it Pt–Pt is 3.50 Å, against 3.53 Å in the perfect sheet. The two sites are 2.38 Å apart.", "largest_moments_μB": ["Pt 0.36", "Pt -0.36", "S -0.34", "S 0.34"], "Bader_charges_e": ["Ag +0.57"], "one_electron_levels_in_the_gap_eV": {"HSE06": ["0.04: up, filled, 72% on S, 26% on Pt", "0.08: up, filled, 76% on S, 23% on Pt", "0.58: up, filled, 74% on S, 22% on Pt", "0.87: up, filled, 67% on S, 29% on Pt", "2.01: up, empty, 68% on S, 20% on Ag, 13% on Pt", "2.41: up, empty, 54% on S, 44% on Pt", "0.04: down, filled, 72% on S, 26% on Pt", "0.08: down, filled, 76% on S, 23% on Pt", "0.58: down, filled, 74% on S, 22% on Pt", "0.87: down, filled, 67% on S, 29% on Pt", "2.01: down, empty, 68% on S, 20% on Ag, 13% on Pt", "2.41: down, empty, 54% on S, 44% on Pt"], "r²SCAN+rVV10 with spin–orbit coupling": ["0.05 (×2): filled", "0.14 (×2): filled", "0.55: filled", "0.60: filled", "0.88 (×2): filled", "1.38 (×2): empty", "1.67: empty", "1.75: empty"]}, "charge_correction_eV": 0.79, "nearest_atoms": ["Ag 0.00 -1.00 -0.02", "S 1.76 -2.08 1.17", "S -1.76 -2.08 1.17", "S 1.76 0.03 -1.23", "S -1.76 0.03 -1.23", "Pt 1.75 2.03 -0.04", "Pt -1.75 2.03 -0.04", "S 0.00 -3.45 -1.47", "S 0.00 3.02 -1.21", "S 3.50 1.00 1.19", "S -3.50 1.00 1.19", "S -1.75 4.03 1.20", "S 1.75 4.03 1.20", "Pt 3.52 -1.03 -0.03", "Pt -3.52 -1.03 -0.03", "Pt 1.76 -4.11 -0.04", "Pt -1.76 -4.11 -0.04"], "next_states_found": [{"higher_by_eV": {"HSE06": 0.11}, "net_spin_μB": 2, "structure": "One Ag lies on a site of Pt, with 5 S at 2.37 (×2), 2.39 (×2) and 2.82 Å. A site of S is empty, and around it Pt–Pt is 3.56 Å, against 3.53 Å in the perfect sheet. The two sites are 2.37 Å apart."}]}, {"charge": -2, "method": "HSE06", "net_spin_μB": 1, "structure": "One Ag lies 0.09 Å sideways from a site of Pt, with 5 S at 2.46, 2.49 (×2), 2.51 and 2.81 Å. A site of S is empty, and around it Pt–Pt is 3.54 Å, against 3.53 Å in the perfect sheet. The two sites are 2.37 Å apart.", "largest_moments_μB": ["Pt 0.39", "Pt -0.36", "S 0.33", "S -0.32", "Ag 0.25", "S 0.19", "S 0.16"], "Bader_charges_e": ["Ag +0.53"], "one_electron_levels_in_the_gap_eV": {"HSE06": ["0.02 (×2): up, filled, 81% on S, 18% on Pt", "0.08: up, filled, 64% on S, 34% on Pt", "0.17: up, filled, 78% on S, 21% on Pt", "0.25: up, filled, 71% on S, 26% on Pt", "0.71: up, filled, 70% on S, 26% on Pt", "1.07: up, filled, 67% on S, 26% on Pt, 6% on Ag", "1.36: up, filled, 71% on S, 19% on Ag, 11% on Pt", "2.51: up, empty, 53% on S, 45% on Pt", "0.02: down, filled, 77% on S, 22% on Pt", "0.06: down, filled, 83% on S, 16% on Pt", "0.09: down, filled, 66% on S, 33% on Pt", "0.37: down, filled, 77% on S, 20% on Pt", "0.48: down, filled, 71% on S, 24% on Pt, 5% on Ag", "0.73: down, filled, 70% on S, 26% on Pt", "1.16: down, filled, 67% on S, 25% on Pt, 7% on Ag", "2.44: down, empty, 62% on S, 20% on Pt, 18% on Ag", "2.54: down, empty, 56% on S, 42% on Pt"], "r²SCAN+rVV10 with spin–orbit coupling": ["0.05 (×2): filled", "0.10: filled", "0.13: filled", "0.17: filled", "0.22: filled", "0.34: filled", "0.44: filled", "0.67: filled", "0.73: filled", "1.07: filled", "1.13: filled", "1.34: filled", "1.75: empty", "1.79: empty", "1.86: empty"]}, "charge_correction_eV": 3.24, "nearest_atoms": ["Ag 0.00 -0.97 -0.02", "Pt 1.77 2.00 -0.08", "Pt -1.77 2.00 -0.07", "S 1.84 -2.11 1.22", "S -1.85 -2.12 1.22", "S -1.85 0.03 -1.29", "S 1.86 0.03 -1.31", "S 0.00 -3.42 -1.40", "S 0.00 2.98 -1.24", "S 1.75 4.00 1.18", "S -1.75 4.01 1.18", "S 3.50 0.98 1.17", "S -3.51 0.98 1.17", "Pt 3.54 -1.06 -0.04", "Pt -3.54 -1.06 -0.04", "Pt 1.76 -4.13 -0.02", "Pt -1.77 -4.13 -0.02"], "next_states_found": [{"higher_by_eV": {"HSE06": 0.06}, "net_spin_μB": 3, "structure": "One Ag lies 0.09 Å sideways from a site of Pt, with 5 S at 2.47 (×2), 2.51 (×2) and 2.77 Å. A site of S is empty, and around it Pt–Pt is 3.57 Å, against 3.53 Å in the perfect sheet. The two sites are 2.38 Å apart."}]}], "lowest_neutral_shapes_of_the_search": [{"method": "r²SCAN+rVV10, roughly, in the small cell", "above_the_lowest_eV": 0.0, "net_spin_μB": 1, "structure": "One Ag lies 0.07 Å sideways from a site of Pt, with 5 S at 2.40 (×3), 2.42 and 2.78 Å. A site of S is empty, and around it Pt–Pt is 3.47 Å, against 3.52 Å in the perfect sheet. The two sites are 2.38 Å apart."}, {"method": "r²SCAN+rVV10, roughly, in the small cell", "above_the_lowest_eV": 1.22, "net_spin_μB": 1, "structure": "One Ag lies 0.43 Å inwards and 0.94 Å sideways from a site of S, with 3 S at 2.60, 2.62 and 2.81 Å and 2 Pt at 2.74 and 2.84 Å. A site of Pt is empty, and around it S–S is 2.16, 3.24, 3.29, 3.40, 3.45, 3.47, 3.49 and 3.82 Å, against 3.22 and 3.52 Å in the perfect sheet. The two sites are 2.38 Å apart. Of the host's atoms, these have drawn together: S–S from 3.22 to 2.16 Å. The sheet bends by 0.2 Å across the cell."}, {"method": "r²SCAN+rVV10, roughly, in the small cell", "above_the_lowest_eV": 1.49, "net_spin_μB": 1, "structure": "One Ag lies 1.68 Å along the normal and 0.62 Å sideways from a site of Pt, with 3 S at 2.33, 2.36 and 2.55 Å. From it, that site's other neighbours are 2 S at 3.02 and 3.44 Å. A site of S is empty, and around it Pt–Pt is 3.52 Å, against 3.52 Å in the perfect sheet. The two sites are 2.39 Å apart. Of the host's atoms, these have drawn together: S–S from 3.22 to 2.16 Å. The sheet bends by 0.2 Å across the cell."}, {"method": "r²SCAN+rVV10, roughly, in the small cell", "above_the_lowest_eV": 2.18, "net_spin_μB": 1, "structure": "One S lies 1.24 Å along the normal and 0.86 Å sideways from a site of Pt, with 2 S at 2.11 and 2.13 Å and 1 Ag at 2.38 Å. From it, that site's other neighbours are 2 S at 3.79 and 3.83 Å. One Ag lies 0.82 Å inwards and 0.70 Å sideways from a site of S, with 3 S at 2.38, 2.57 and 2.63 Å and 2 Pt at 2.59 and 2.63 Å. A site of S is empty, and around it Pt–Pt is 3.53 Å, against 3.52 Å in the perfect sheet. The sheet bends by 0.2 Å across the cell."}], "run_times": ["r²SCAN+rVV10 single point in our DFT code (36 atoms): 13 s on 4 vCPUs (AMD EPYC).", "r²SCAN+rVV10 rough relaxations of the search, up to eight in turn, in our DFT code, 17 runs (35 atoms): 55 to 875 s each on 4 vCPUs (AMD EPYC 9755).", "relaxations with a learned potential, and not DFT (35 atoms): 8 s on one shared H100.", "r²SCAN+rVV10 single point in our DFT code, 7 runs (74 to 75 atoms): 23 to 129 s each on 16 vCPUs (AMD EPYC, AMD EPYC 9755).", "r²SCAN+rVV10 relaxation in our DFT code, 11 runs (74 atoms): 66 to 197 s each on 16 vCPUs (AMD EPYC 9755, Intel Xeon Platinum 8488C).", "HSE06 single point in our DFT code (75 atoms): 12 s on one H200.", "HSE06 relaxation in our DFT code, 11 runs (74 atoms): 11 to 25 s each on one H100.", "HSE06 search for a lower electronic state in our DFT code, 5 runs (74 atoms): 22 to 41 s each on one H100.", "r²SCAN+rVV10 search for a lower electronic state in our DFT code, 5 runs (74 atoms): 245 to 1,011 s each on 16 vCPUs (AMD EPYC 9755, Intel Xeon 6975P-C).", "screened hybrid single point in our DFT code (75 atoms): 20 s on one H200.", "screened hybrid single point with a search for a lower electronic state in our DFT code, 5 runs (74 atoms): 29 to 65 s each on one H100.", "rev-vdW-DF2 single point in our DFT code (75 atoms): 12 s on 16 vCPUs (AMD EPYC).", "rev-vdW-DF2 relaxation with a search for a lower electronic state in our DFT code, 5 runs (74 atoms): 62 to 222 s each on 16 vCPUs (AMD EPYC 9755).", "r²SCAN+rVV10 spin–orbit single point in our DFT code (75 atoms): 12 s on one H200.", "r²SCAN+rVV10 spin–orbit single point with a search for a lower electronic state in our DFT code, 5 runs (74 atoms): 18 to 27 s each on one H100."]}